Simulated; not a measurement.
{"formula": "Y2RuZn", "space_group": "P4/mmm", "property": "surface energy and work function", "of": {"face": "(1 0 0)", "termination": "half a plane of Y, with RuZn at 1.73 Å beneath it as cut"}, "method": {"name": "r²SCAN on a slab", "program": "dft", "known_error": "In our r²SCAN tests, work functions were 0.2 eV too low on average and up to 0.7 (37 faces of 16 crystals), and five elements' mean surface energies within 21% of measurement; compounds' are untested."}, "notes": ["The surface stress is rough: in our test on one face of a metal, it went from 0.8 to 1.9 N/m with the mesh and the thickness.", "The cut leaves half of one plane on each side, and a face that ends in a whole plane can have very different values.", "The cut breaks 16.4 Y–Ru (2.95 Å), 16.4 Y–Zn (3.09 Å), 12.3 Y–Y (3.28 to 3.47 Å) and 4.1 Ru–Ru (3.47 Å) bonds per nm², for the two new faces together.", "The slab is bare and stoichiometric. A learned potential (PET-OMat) chose its cut and starting positions, from which r²SCAN relaxed it. A reconstruction may have been missed, and no other thickness was tried."], "caution": "The crystal's structure or ground state is in some doubt; see the notes after the results.", "values": {"surface_energy_J_per_m2": 1.66, "work_function_eV": 2.83, "tensile_surface_stress_averaged_over_directions_N_per_m": 0.3, "outer_atoms_move_out_from_slab_middle_A": {"Y": -0.27}}, "structure": {"cell": {"a": 3.468, "c": 7.038}, "sites": [["Y", "2g", 0, 0, 0.233], ["Ru", "1c", 0.5, 0.5, 0], ["Zn", "1d", 0.5, 0.5, 0.5]], "relaxed_in": "r²SCAN", "starting_structure": "a calculated one from the Open Quantum Materials Database", "slab": {"atoms": 40, "thickness_A": 17.3, "surface_cell": {"a": 3.47, "b": 14.08, "gamma": 90.0}}}, "ground_state": {"method": "r²SCAN", "program": "dft", "energy_above_hull_meV_per_atom": 0, "magnetic_order": "none"}, "notes_on_the_results": {"notes": ["Another cut of this face gives 1.61 J/m², as the mean of its two sides.", "The remaining notes are on the crystal's structure and ground state.", "Learned potentials relaxed some other structures of this formula and put them higher, and DFT didn't calculate them, so one may still be lower."]}, "run_times": {"this_property": ["The learned potential PET-OMat, first guess at the structure, which DFT may not use (4 atoms): 5 s on 4 vCPUs (AMD EPYC).", "The learned potential PET-OMat, screening and relaxations of candidate slabs, 3 runs (at most 112 atoms): from 30 s (1 face) to 2.6 min (14 faces) on 16 vCPUs (AMD EPYC), summing to 3.7 min.", "r²SCAN relaxation in a fixed cell (8 atoms, 121 k-points, cell with vacuum, 4 steps): 33 s on 4 vCPUs (Intel Xeon).", "r²SCAN relaxation in a fixed cell, 3 runs (cell with vacuum): from 20 s (24 atoms, 44 k-points, 5 steps) to 53 s (40 atoms, 33 k-points, 4 steps) on 16 vCPUs, summing to 2.0 min.", "r²SCAN single point, 5 runs: from 28 s (4 atoms, 2,560 k-points) to 71 s (8 atoms, 1,216 k-points) on 4 vCPUs (Intel Xeon), summing to 4.6 min.", "r²SCAN single point, 3 runs (cell with vacuum): from 23 s (20 atoms, 128 k-points) to 61 s (40 atoms, 64 k-points) on 16 vCPUs, summing to 2.0 min.", "Together these used 2.4 vCPU-hours.", "These runs were for 4 cuts of its faces together."]}}